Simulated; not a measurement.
{"formula": "Y4FeAl", "space_group": "C2/m", "property": "Bader charges", "method": {"name": "r²SCAN, with Bader's analysis of the density", "program": "our DFT code", "known_error": "In our tests on over 100 crystals, our DFT code's and VASP's mean charges of an element differed by 0.01 e in the median, and by about 0.3 e at most, in perchlorates, where our DFT code's match a calculation with all the electrons."}, "notes": ["Sites are numbered by element in the order of the structure's list, and are given only where an element's atoms differ by 0.05 e or more.", "A Bader charge is not an oxidation state: in a salt it's usually smaller, and in an alloy it also counts how the atoms share the space.", "Our own script averages the atoms' charges, and gives any maximum of the density on a bond between two like atoms of a non-metal or metalloid to those atoms.", "Electrons between the atoms, as in an electride, count as an atom's unless the density has a maximum there.", "The remaining notes are on the crystal's structure and ground state.", "r²SCAN puts the magnetic metals Cr, Fe and Co too low in energy beside many of their compounds, so one that has been made can seem unstable, most of all where that element is among its competing phases.", "r²SCAN can give a metal moments that are too large, or that the real one lacks, and can choose the wrong order."], "caution": "The crystal's structure or ground state is in some doubt; see the notes after the results.", "values": {"mean_charges_e": {"Y": 1.12, "Fe": -2.02, "Al": -2.44}, "charges_of_unlike_sites_e": {"Y1": 0.95, "Y2": 1.08, "Y3": 1.21, "Y4": 1.23}, "mean_basin_volumes_Å3": {"Y": 21.5, "Fe": 28.1, "Al": 43.5}}, "structure": {"cell": {"a": 16.527, "b": 5.607, "c": 7.661, "beta": 117.25}, "sites": [["Y", "4i", 0.0198, 0, 0.7257], ["Y", "4i", 0.1672, 0, 0.2163], ["Y", "4i", 0.3485, 0, 0.0833], ["Y", "4i", 0.384, 0, 0.5899], ["Fe", "4g", 0, 0.3055, 0], ["Al", "4i", 0.1915, 0, 0.6531]], "relaxed_in": "r²SCAN", "starting_structure": "a calculated one from the Alexandria database"}, "ground_state": {"method": "r²SCAN", "program": "our DFT code", "energy_above_hull_meV_per_atom": 87, "magnetic_order": "antiferromagnetic"}, "notes_on_the_results": {"notes": ["The remaining notes are on the crystal's structure and ground state.", "The crystal's relaxation began in space group C2/c with 12 atoms in the primitive cell, and didn't keep that symmetry.", "The pattern of the opposed spins is in doubt, since the order that was lowest in rougher runs seems to lack a change of structure by which the ground state gained."]}, "run_times": {"this_property": ["Our DFT code, r²SCAN single point with Bader charges (24 atoms, 140 k-points, spin-polarised): 4.7 min on 16 vCPUs (Intel Xeon)."]}}